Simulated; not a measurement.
{"formula": "Sr2Ag3GaGe4", "space_group": "P-4m2", "property": "optical response and colour of a metal", "method": {"name": "r²SCAN", "program": "dft", "known_error": "In our tests on 21 metals, its reflectance near 633 nm missed the measured one by 4 percentage points in the median, but by 19 to 28 in copper, TiN and AuAl₂, and in an earlier test by 38 in VN."}, "notes": ["The spectrum is that of independent particles, without local fields or spin–orbit coupling. The free electrons' damping isn't calculated, but taken as 0.1 eV. The transitions between bands are smeared by 0.1 eV, and their lifetimes, which would smooth peaks and dips, are left out.", "A reflectance is a flat surface's at normal incidence, and the colour is that of its mirror reflection in daylight. They and ε are means over polarisations. The film is free-standing and has that mean ε, and the sunlight is AM1.5G. The sphere is far smaller than the wavelength, and a value for a range is a mean over photon energy. The dip is the lowest clear local minimum from 390 to 750 nm, and its place is only rough.", "r²SCAN puts the filled d bands of Ag too high, so any transitions from them begin too low, in a true metal by some tenths of an eV.", "The lowest plasmon is taken as the first energy at which ε₁ rises through zero with an ε₂ under 2, or under 5 if that zero is sharp. The strongest peak of energy loss can lie far higher. Over 8 eV ε₁ often grazes zero, so the plasmon can be many eV wide, and another zero could have counted. Its energy hasn't been tested against measurement."], "values": {"unscreened_plasma_energy_of_free_electrons_eV": 4.37, "least_unscreened_plasma_energy_over_polarisations_eV": 2.06, "polarisation_of_plasmon_and_onset": "across c", "lowest_plasmon_eV": 12.96, "interband_onset_eV": null, "reflectance_percent": {"450 nm": 49, "550 nm": 51, "633 nm": 50, "650 nm": 50}, "permittivity_at_633_nm": {"ε1": 3.3, "ε2": 16}, "dip_in_reflectance": {"wavelength_nm": 610, "reflectance_percent": 49}, "interband_ε2": {"0.5 eV": 53, "0.75 eV": 28, "1 eV": 19, "1.25 eV": 13, "1.5 eV": 12, "2 eV": 16, "3 eV": 13, "5 eV": 6.1}, "colour_CIELAB": {"L*": 77, "a*": -3, "b*": 1, "C*": 3}, "sunlight_absorbed_by_an_opaque_piece_percent": 43, "daylight_through_a_10_nm_film_percent": 26, "width_of_hyperbolic_range_eV": 0.0, "absorption_of_a_small_sphere_in_water_um2_per_um3": {"400 to 700 nm": 17, "700 to 1350 nm": 6.8}, "mean_interband_ε2_from_800_to_2500_nm": 22}, "structure": {"cell": {"a": 4.344, "c": 11.415}, "sites": [["Sr", "2g", 0, 0.5, 0.2502], ["Ag", "1a", 0, 0, 0], ["Ag", "2g", 0, 0.5, 0.6383], ["Ga", "1b", 0.5, 0.5, 0], ["Ge", "1c", 0.5, 0.5, 0.5], ["Ge", "1d", 0, 0, 0.5], ["Ge", "2g", 0, 0.5, 0.8643]], "relaxed_in": "r²SCAN", "starting_structure": "a calculated one from the Alexandria database"}, "ground_state": {"method": "r²SCAN", "program": "dft", "energy_above_hull_meV_per_atom": 63, "magnetic_order": "none"}, "notes_on_the_results": {"notes": ["The free electrons' plasma energy is 4.37 eV (5.1 across c and 2.1 along c). The plasmon is given for light polarised across c, where the crystal conducts best. With the transitions between bands, the lowest plasmon lies at 12.96 eV, where that polarisation's ε₁ rises through zero and ε₂, with the free electrons' part, is 0.58.", "Up to 8 eV, the mean ε₂ of the transitions between bands has a local peak of 18 at 2.3 eV. For light polarised across c, the ε₂ of the transitions between bands is already over 1 at 0.3 eV, the lowest energy that is looked at, so no onset is given. A clear window, in which it stays under 1 just above the plasmon, is looked for only where the plasmon lies under 5 eV.", "At 633 nm, by axis, ε is −1.5 + 13i across c and 13 + 21i along c.", "The absorption of a small sphere of it in water has no strong, clear peak between 0.5 and 5 eV, but rises to 87 μm² per μm³ by 5 eV. The sphere's plasmon needs ε₁ near −3.5 and a small ε₂.", "From 0.84 eV to 2.98 eV, ε₁ is negative for one polarisation and positive for another. But to count as hyperbolic it has to be larger in size than ε₂ in both, and no such range is 0.05 eV wide. Within that stretch it comes nearest at 1.35 eV, where ε is −13 + 14i across c and 10 + 11i along c."]}, "run_times": {"this_property": ["r²SCAN single point with independent-particle optics (10 atoms, 294 k-points, 147-point k-mesh for the optics, 146 bands, k·p interpolation between the k-points): 90 s on 4 vCPUs (AMD EPYC)."]}}